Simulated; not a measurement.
{"material": "Si/Si₀.₁₈₇₅Ge₀.₈₁₂₅ on Si₀.₇₅Ge₀.₂₅(001)", "family": "junctions of silicon, germanium and tin", "design": {"substrate": "Si0.75Ge0.25", "face": "001", "first": "Si", "second": "Si0.1875Ge0.8125"}, "junction": "Si/Si₀.₁₈₇₅Ge₀.₈₁₂₅ on Si₀.₇₅Ge₀.₂₅(001)", "substrate": "Si0.75Ge0.25", "face": "001", "method": "VASP. Each layer is strained to the substrate's lattice and relaxed in r²SCAN+rVV10. Its band edges are HSE06's, plus the shift that spin–orbit coupling gives the valence edge in r²SCAN. A superlattice of the two, relaxed in r²SCAN, lines them up. An alloy's conduction edge is the centre of its lowest unfolded valley. Its valence edge comes from the centre of its cell's three top levels, split again by the standard three-band formula, with its parents' calculated splitting under this strain and the cell's own strength of spin–orbit coupling.", "check_against_measurements": {"summary": "Against 19 measured junctions on (001), the barrier for holes missed by 0.10 eV on average, which passed narrowly. Most were measured by only one laboratory each, 17 have pure silicon as one side, and only three differ in tin, by up to 10%. The four barriers for electrons all join silicon to alloys with at most 35% germanium, so those in germanium-rich or tin alloys are unchecked, as are junctions of germanium with its tin alloys, the (110) face and the gaps.", "properties": {"barrier for holes": {"bar": "met", "least_change_taken_as_resolved": "0.2 eV"}, "barrier for electrons": {"bar": "missed, with only four measured junctions against the six needed, though those were 0.05 eV off on average", "least_change_taken_as_resolved": "0.2 eV"}}}, "limits": "The atoms are at rest and the interfaces abrupt. Each layer is taken as coherent and uniform, whether or not it could be grown so. This method's gaps are mostly too small, by up to about 0.3 eV in cubic III–V compounds, 0.5 in cubic II–VI ones and 0.9 in ZnO, so it can close a narrow gap that is really open. Against the centre of the top levels in cells of 256 atoms, in r²SCAN without spin–orbit coupling, an alloy's valence edge was mostly within 0.04 eV, but up to 0.12 too low in alloys of very unlike anions, whose highest, partly localised level lay up to 0.18 above it. The small cell also mixes the valleys, so the conduction edge can lie 0.3 eV above the cell's lowest level, and is then uncertain by about 0.1.", "definition": "A barrier is the step in energy that a carrier meets in passing from the first layer into the second, as the mean of the superlattice's two interfaces. For electrons it is the second layer's conduction edge less the first's, and for holes the first layer's valence edge less the second's.", "barriers_eV": {"HSE06": {"electrons": 0.455, "holes": -0.645}, "HSE06 with spin–orbit coupling": {"electrons": 0.455, "holes": -0.725}}, "alignment_as_calculated": "of type II, with electrons in the first layer and holes in the second, whose edges lie 0.24 eV apart", "first_layer": {"material": "Si", "cell": "four atoms", "unstrained_a_by_Vegards_law_A": 5.432, "mean_strain_in_plane_percent": 0.99, "strain_along_growth_axis_percent": -0.77, "mean_tensile_stress_in_plane_GPa": 1.8, "mean_bond_lengths_A": {"Si–Si": 2.362}, "band_gap_eV": {"HSE06": 0.964, "HSE06 with spin–orbit coupling": 0.961}, "HSE06_valleys_above_conduction_edge_eV": {"Δ": [0.16, 0.16, 0.0], "X": [0.31, 0.31, 0.16], "L": [1.12, 1.12, 1.12, 1.12], "Γ": [2.22]}, "r2SCAN_splitting_of_top_two_valence_bands_eV": 0.117, "structure_before_relaxing": {"cell_A": [[3.879, 0.0, 0.0], [0.0, 3.879, 0.0], [0.0, 0.0, 5.382]], "symbols": ["Si", "Si", "Si", "Si"], "positions_A": [[0.0, 0.0, 0.673], [1.94, 0.0, 2.018], [1.94, 1.94, 3.364], [0.0, 1.94, 4.709]]}, "structure_after_relaxing": {"cell_A": [[3.879, 0.0, 0.0], [0.0, 3.879, 0.0], [0.0, 0.0, 5.39]], "symbols": ["Si", "Si", "Si", "Si"], "positions_A": [[-0.0, 0.0, 0.674], [1.94, -0.0, 2.021], [1.94, 1.94, 3.369], [0.0, 1.94, 4.716]]}}, "second_layer": {"material": "Si0.1875Ge0.8125", "cell": "one special quasirandom structure of 32 atoms", "unstrained_a_by_Vegards_law_A": 5.609, "mean_strain_in_plane_percent": -2.19, "strain_along_growth_axis_percent": 1.46, "mean_tensile_stress_in_plane_GPa": -3.5, "mean_bond_lengths_A": {"Ge–Ge": 2.42, "Si–Ge": 2.382, "Si–Si": 2.344}, "band_gap_eV": {"HSE06": 0.775, "HSE06 with spin–orbit coupling": 0.692}, "HSE06_valleys_above_conduction_edge_eV": {"Δ": [0.0, 0.0, 0.33], "X": [0.15, 0.14, 0.42], "L": [0.21, 0.23, 0.23, 0.22], "Γ": [0.89]}, "splitting_of_top_two_valence_bands_from_its_parents_under_this_strain_eV": 0.119, "small_cells_own_highest_level_above_the_valence_edge_eV": -0.002, "structure_before_relaxing": {"cell_A": [[7.758, 0.0, 0.0], [0.0, 7.758, 0.0], [0.0, 0.0, 11.454]], "symbols": ["Ge", "Ge", "Si", "Ge", "Si", "Ge", "Ge", "Ge", "Ge", "Ge", "Ge", "Ge", "Si", "Ge", "Ge", "Ge", "Ge", "Si", "Ge", "Ge", "Ge", "Ge", "Ge", "Ge", "Ge", "Ge", "Si", "Ge", "Ge", "Si", "Ge", "Ge"], "positions_A": [[0.0, 0.0, 0.716], [1.94, 0.0, 2.148], [1.94, 1.94, 3.579], [0.0, 1.94, 5.011], [0.0, 0.0, 6.443], [1.94, 0.0, 7.875], [1.94, 1.94, 9.307], [0.0, 1.94, 10.738], [0.0, 3.879, 0.716], [1.94, 3.879, 2.148], [1.94, 5.819, 3.579], [0.0, 5.819, 5.011], [0.0, 3.879, 6.443], [1.94, 3.879, 7.875], [1.94, 5.819, 9.307], [0.0, 5.819, 10.738], [3.879, 0.0, 0.716], [5.819, 0.0, 2.148], [5.819, 1.94, 3.579], [3.879, 1.94, 5.011], [3.879, 0.0, 6.443], [5.819, 0.0, 7.875], [5.819, 1.94, 9.307], [3.879, 1.94, 10.738], [3.879, 3.879, 0.716], [5.819, 3.879, 2.148], [5.819, 5.819, 3.579], [3.879, 5.819, 5.011], [3.879, 3.879, 6.443], [5.819, 3.879, 7.875], [5.819, 5.819, 9.307], [3.879, 5.819, 10.738]]}, "structure_after_relaxing": {"cell_A": [[7.758, 0.0, 0.0], [0.0, 7.758, 0.0], [0.0, 0.0, 11.382]], "symbols": ["Ge", "Ge", "Si", "Ge", "Si", "Ge", "Ge", "Ge", "Ge", "Ge", "Ge", "Ge", "Si", "Ge", "Ge", "Ge", "Ge", "Si", "Ge", "Ge", "Ge", "Ge", "Ge", "Ge", "Ge", "Ge", "Si", "Ge", "Ge", "Si", "Ge", "Ge"], "positions_A": [[-0.031, -0.001, 0.74], [1.935, 0.026, 2.163], [1.929, 1.944, 3.576], [0.017, 1.941, 5.004], [-0.001, 0.001, 6.389], [1.912, -0.004, 7.796], [1.933, 1.935, 9.243], [-0.012, 1.938, 10.676], [-0.0, 3.879, 0.72], [1.934, 3.852, 2.162], [1.931, 5.815, 3.575], [-0.035, 5.819, 5.004], [-0.028, 3.88, 6.406], [1.914, 3.883, 7.798], [1.933, 5.823, 9.243], [-0.004, 5.82, 10.675], [3.91, -0.001, 0.742], [5.824, -0.025, 2.162], [5.827, 1.914, 3.547], [3.86, 1.941, 4.956], [3.879, 0.001, 6.39], [5.845, 0.005, 7.797], [5.826, 1.966, 9.214], [3.892, 1.937, 10.666], [3.879, 3.879, 0.722], [5.824, 3.906, 2.162], [5.829, 5.843, 3.549], [3.913, 5.819, 4.956], [3.91, 3.879, 6.406], [5.845, 3.875, 7.799], [5.826, 5.793, 9.214], [3.883, 5.82, 10.666]]}}, "superlattice_before_relaxing": {"cell_A": [[7.758, 0.0, 0.0], [0.0, 7.758, 0.0], [0.0, 0.0, 33.244]], "symbols": ["Si", "Si", "Si", "Si", "Si", "Si", "Si", "Si", "Si", "Si", "Si", "Si", "Si", "Si", "Si", "Si", "Si", "Si", "Si", "Si", "Si", "Si", "Si", "Si", "Si", "Si", "Si", "Si", "Si", "Si", "Si", "Si", "Si", "Si", "Si", "Si", "Si", "Si", "Si", "Si", "Si", "Si", "Si", "Si", "Si", "Si", "Si", "Si", "Ge", "Ge", "Si", "Ge", "Si", "Ge", "Ge", "Ge", "Ge", "Ge", "Ge", "Ge", "Si", "Ge", "Ge", "Ge", "Ge", "Si", "Ge", "Ge", "Ge", "Ge", "Ge", "Ge", "Ge", "Ge", "Si", "Ge", "Ge", "Si", "Ge", "Ge", "Ge", "Ge", "Si", "Ge", "Ge", "Ge", "Ge", "Ge", "Ge", "Si", "Ge", "Ge", "Ge", "Ge", "Si", "Ge"], "positions_A": [[0.0, 0.0, 0.674], [1.94, 0.0, 2.021], [1.94, 1.94, 3.369], [0.0, 1.94, 4.716], [0.0, 0.0, 6.064], [1.94, 0.0, 7.411], [1.94, 1.94, 8.759], [0.0, 1.94, 10.106], [0.0, 0.0, 11.454], [1.94, 0.0, 12.801], [1.94, 1.94, 14.149], [0.0, 1.94, 15.497], [0.0, 3.879, 0.674], [1.94, 3.879, 2.021], [1.94, 5.819, 3.369], [0.0, 5.819, 4.716], [0.0, 3.879, 6.064], [1.94, 3.879, 7.411], [1.94, 5.819, 8.759], [0.0, 5.819, 10.106], [0.0, 3.879, 11.454], [1.94, 3.879, 12.801], [1.94, 5.819, 14.149], [0.0, 5.819, 15.497], [3.879, 0.0, 0.674], [5.819, 0.0, 2.021], [5.819, 1.94, 3.369], [3.879, 1.94, 4.716], [3.879, 0.0, 6.064], [5.819, 0.0, 7.411], [5.819, 1.94, 8.759], [3.879, 1.94, 10.106], [3.879, 0.0, 11.454], [5.819, 0.0, 12.801], [5.819, 1.94, 14.149], [3.879, 1.94, 15.497], [3.879, 3.879, 0.674], [5.819, 3.879, 2.021], [5.819, 5.819, 3.369], [3.879, 5.819, 4.716], [3.879, 3.879, 6.064], [5.819, 3.879, 7.411], [5.819, 5.819, 8.759], [3.879, 5.819, 10.106], [3.879, 3.879, 11.454], [5.819, 3.879, 12.801], [5.819, 5.819, 14.149], [3.879, 5.819, 15.497], [7.728, 7.757, 16.91], [1.935, 0.026, 18.333], [1.929, 1.944, 19.746], [0.017, 1.941, 21.174], [7.757, 0.001, 22.56], [1.912, 7.754, 23.967], [1.933, 1.935, 25.413], [7.746, 1.938, 26.846], [7.758, 3.879, 16.891], [1.934, 3.852, 18.332], [1.931, 5.815, 19.746], [7.724, 5.819, 21.174], [7.73, 3.88, 22.577], [1.914, 3.883, 23.968], [1.933, 5.823, 25.413], [7.755, 5.82, 26.846], [3.91, 7.757, 16.912], [5.824, 7.734, 18.333], [5.827, 1.914, 19.718], [3.86, 1.941, 21.126], [3.879, 0.001, 22.56], [5.845, 0.005, 23.967], [5.826, 1.966, 25.384], [3.892, 1.937, 26.836], [3.879, 3.879, 16.893], [5.824, 3.906, 18.332], [5.829, 5.843, 19.719], [3.913, 5.819, 21.126], [3.91, 3.879, 22.576], [5.845, 3.875, 23.969], [5.826, 5.793, 25.384], [3.883, 5.82, 26.836], [7.728, 7.757, 28.292], [1.935, 0.026, 29.716], [1.929, 1.944, 31.128], [0.017, 1.941, 32.556], [7.758, 3.879, 28.273], [1.934, 3.852, 29.715], [1.931, 5.815, 31.128], [7.724, 5.819, 32.556], [3.91, 7.757, 28.294], [5.824, 7.734, 29.715], [5.827, 1.914, 31.1], [3.86, 1.941, 32.509], [3.879, 3.879, 28.275], [5.824, 3.906, 29.714], [5.829, 5.843, 31.101], [3.913, 5.819, 32.509]]}, "superlattice_after_relaxing": {"cell_A": [[7.758, 0.0, 0.0], [0.0, 7.758, 0.0], [0.0, 0.0, 33.244]], "symbols": ["Si", "Si", "Si", "Si", "Si", "Si", "Si", "Si", "Si", "Si", "Si", "Si", "Si", "Si", "Si", "Si", "Si", "Si", "Si", "Si", "Si", "Si", "Si", "Si", "Si", "Si", "Si", "Si", "Si", "Si", "Si", "Si", "Si", "Si", "Si", "Si", "Si", "Si", "Si", "Si", "Si", "Si", "Si", "Si", "Si", "Si", "Si", "Si", "Ge", "Ge", "Si", "Ge", "Si", "Ge", "Ge", "Ge", "Ge", "Ge", "Ge", "Ge", "Si", "Ge", "Ge", "Ge", "Ge", "Si", "Ge", "Ge", "Ge", "Ge", "Ge", "Ge", "Ge", "Ge", "Si", "Ge", "Ge", "Si", "Ge", "Ge", "Ge", "Ge", "Si", "Ge", "Ge", "Ge", "Ge", "Ge", "Ge", "Si", "Ge", "Ge", "Ge", "Ge", "Si", "Ge"], "positions_A": [[-0.001, 0.001, 0.698], [1.941, -0.005, 2.033], [1.94, 1.942, 3.37], [0.002, 1.941, 4.723], [0.0, 0.0, 6.068], [1.939, -0.0, 7.416], [1.939, 1.94, 8.762], [0.0, 1.94, 10.11], [-0.0, -0.0, 11.455], [1.94, 0.001, 12.8], [1.941, 1.932, 14.159], [-0.01, 1.932, 15.486], [-0.006, 3.88, 0.688], [1.941, 3.885, 2.022], [1.94, 5.817, 3.379], [-0.001, 5.818, 4.723], [0.0, 3.879, 6.069], [1.939, 3.88, 7.416], [1.939, 5.819, 8.762], [0.001, 5.818, 10.11], [0.001, 3.879, 11.459], [1.94, 3.877, 12.811], [1.941, 5.825, 14.15], [0.002, 5.825, 15.485], [3.88, 0.001, 0.695], [5.817, 0.006, 2.035], [5.818, 1.94, 3.384], [3.877, 1.941, 4.723], [3.878, 0.0, 6.069], [5.819, 0.0, 7.415], [5.819, 1.94, 8.763], [3.879, 1.94, 10.108], [3.879, -0.0, 11.453], [5.817, -0.002, 12.799], [5.817, 1.938, 14.142], [3.888, 1.932, 15.494], [3.885, 3.88, 0.685], [5.817, 3.874, 2.033], [5.818, 5.819, 3.374], [3.88, 5.818, 4.723], [3.879, 3.879, 6.07], [5.819, 3.879, 7.416], [5.819, 5.818, 8.763], [3.878, 5.818, 10.108], [3.877, 3.879, 11.457], [5.817, 3.88, 12.801], [5.817, 5.819, 14.151], [3.877, 5.825, 15.494], [7.733, 7.757, 16.889], [1.932, 0.026, 18.328], [1.926, 1.945, 19.736], [0.016, 1.942, 21.165], [7.756, 0.001, 22.551], [1.911, 7.754, 23.96], [1.932, 1.935, 25.41], [7.746, 1.938, 26.848], [7.758, 3.879, 16.859], [1.931, 3.852, 18.317], [1.928, 5.813, 19.737], [7.722, 5.818, 21.166], [7.729, 3.879, 22.57], [1.913, 3.883, 23.962], [1.932, 5.823, 25.41], [7.754, 5.819, 26.848], [3.904, 7.757, 16.902], [5.826, 7.733, 18.317], [5.829, 1.914, 19.703], [3.86, 1.943, 21.114], [3.879, 0.001, 22.55], [5.846, 0.004, 23.961], [5.828, 1.967, 25.379], [3.894, 1.938, 26.832], [3.879, 3.879, 16.873], [5.826, 3.906, 18.315], [5.831, 5.844, 19.705], [3.915, 5.817, 21.114], [3.911, 3.879, 22.569], [5.846, 3.875, 23.962], [5.828, 5.792, 25.379], [3.885, 5.819, 26.832], [7.726, 7.757, 28.298], [1.941, 0.027, 29.712], [1.941, 1.936, 31.13], [0.022, 1.935, 32.543], [7.759, 3.879, 28.282], [1.941, 3.852, 29.722], [1.941, 5.822, 31.129], [7.727, 5.825, 32.543], [3.913, 7.757, 28.29], [5.819, 7.733, 29.72], [5.818, 1.913, 31.108], [3.858, 1.935, 32.54], [3.88, 3.879, 28.274], [5.818, 3.907, 29.722], [5.818, 5.845, 31.11], [3.912, 5.825, 32.541]]}, "run_times": ["r²SCAN+rVV10 relaxation of a strained layer in VASP, 2 runs (4 to 32 atoms): 111 to 1,834 s each on 16 vCPUs (AMD EPYC).", "r²SCAN and HSE06 levels of a strained layer in VASP, 2 runs (4 to 32 atoms): 34 to 2,427 s each on 16 vCPUs (AMD EPYC, Intel Xeon).", "r²SCAN levels of a strained layer, without and with spin–orbit coupling, in VASP, 2 runs (4 to 32 atoms): 35 to 1,945 s each on 16 vCPUs (AMD EPYC, Intel Xeon).", "r²SCAN relaxation of the superlattice in VASP (96 atoms): 372 s on 60 vCPUs (Intel Xeon)."]}